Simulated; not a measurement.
{"formula": "Na2LiPuCl6", "space_group": "R3", "property": "magnetic ground state among collinear orders", "method": {"name": "r²SCAN+rVV10", "program": "dft", "known_error": "On compounds of Ce, Yb and the actinides in our tests, it told rightly whether a magnet has a net moment or is an antiferromagnet in 29 of 41, and gave moments to 30 of 43 that have no magnetic order."}, "notes": ["The moments are spins alone, and a site's is that within a sphere whose radius is about 0.4 of its atom's shortest bond.", "The values with spin–orbit coupling rest on a further run, with no atom moved and the spins started along c. All the others leave it out. A small change in an actinide's spin doesn't show that the coupling matters little.", "A partly filled 5f shell has several states in r²SCAN, and a calculation can end in one that is up to 0.1 eV per atom above the lowest, with another gap and another ranking of the magnetic orders.", "The moments on plutonium are the spins alone, without the orbital moment, which opposes the spin and is usually as large or larger. The real moments on plutonium, and their order, may be quite different, or they may vanish. With five 5f electrons plutonium's real moment is about 1 μB at most, and with six it is zero, so a larger spin here doesn't mean a larger real moment.", "r²SCAN puts the filled 5f levels of plutonium too high and the empty ones too low, so the real gap may be much wider than r²SCAN's, as it was by 1.5 to 2 eV in our tests of three dioxides.", "With spin–orbit coupling a gap in r²SCAN+rVV10 is usually too narrow, so it needn't be nearer the real one than the gap without."], "caution": "Some of these results are doubtful; see the notes after them.", "structure": {"cell": {"a": 6.827, "c": 18.342}, "sites": [["Na", "3a", 0, 0, 0], ["Na", "3a", 0, 0, 0.4979], ["Li", "3a", 0, 0, 0.2022], ["Pu", "3a", 0, 0, 0.6974], ["Cl", "9b", 0.0348, 0.6929, 0.2698], ["Cl", "9b", 0.0436, 0.3581, 0.7737]], "relaxed_in": "r²SCAN+rVV10", "starting_structure": "a calculated one from the Alexandria database"}, "values": {"magnetic_order": "ferromagnetic", "kind_of_order_is_decided_in_this_method": false, "net_moment_μB_per_formula_unit": 5.0, "magnetisation_T": 0.24, "site_moments_μB": {"Pu": 4.69}, "with_spin_orbit": {"sizes_of_spin_moments_μB": {"Pu": 4.53}, "net_spin_moment_μB_per_formula_unit": 4.85}, "without_it_on_the_same_k_points": {"sizes_of_spin_moments_μB": {"Pu": 4.69}, "net_spin_moment_μB_per_formula_unit": 5.0}, "list_of_orders_from_another_structure_or_filling": [{"order": "spins opposed in 2/3 of the Pu–Pu pairs at 6.78 Å and half at 7.34 Å", "energy_meV_per_magnetic_atom": -32}, {"order": "spins opposed in 2/3 of the Pu–Pu pairs at 6.78 Å and 2/3 at 7.34 Å", "energy_meV_per_magnetic_atom": -32}, {"order": "spins opposed in 2/3 of the Pu–Pu pairs at 6.78 Å and 1/3 at 7.34 Å", "energy_meV_per_magnetic_atom": -29}, {"order": "parallel spins", "energy_meV_per_magnetic_atom": 0}]}, "ground_state": {"method": "r²SCAN+rVV10", "program": "dft", "energy_above_hull_meV_per_atom": 47}, "notes_on_the_results": {"notes": ["By their coarse meshes of k-points, the list's energies can be several meV off.", "The magnetic order is undecided, since the lowest states are too close to rank with confidence. One of them has opposed spins and no net moment, and the values are for another.", "This is the lowest state found from five collinear starts. The list's distances and energies, per Pu, are from rougher runs with fewer k-points, on the structure to which parallel spins first relaxed. With the two compared states relaxed and with the full k-points, the best other state lies 0.1 meV per Pu higher. The list leaves out further states, from +0.3 up.", "Parallel spins gain 45 meV per Pu by a distortion that changes the crystal's symmetry, to which an opposed order led, and the comparison allows for that. Much of that gain may come from another filling of the f orbitals, and not from the atoms' moves.", "A distortion to a lower symmetry strains the crystal by up to 0.2% and shifts atoms by up to 0.02 Å, which is averaged out in the structure that is given. Before that averaging, Pu has 6 Cl at 2.69 to 2.76 Å.", "The list is from before parallel spins gained 45 meV per Pu, so its differences hold much of that gain, and aren't couplings of the spins."]}}